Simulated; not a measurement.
{"formula": "CdAlAsSe", "space_group": "R3m", "property": "surface energy and band edges", "of": {"face": "(0 1 -1 5)", "terminations": ["Al, with As at 0.43 Å beneath it as cut", "Se, with Cd at 0.14 Å beneath it as cut"]}, "method": {"name": "r²SCAN+rVV10 on a slab", "program": "dft"}, "notes": ["The cut breaks 2.7 Al–As (2.48 Å), 2.7 Cd–As (2.59 Å) and 2.7 Cd–Se (2.64 Å) bonds per nm², for the two new faces together.", "The slab's two sides differ, so its energy and stress are their means, and any pair of numbers is in the order of the terminations.", "The slab is bare and stoichiometric. A learned potential (PET-OMat) chose its cut.", "The remaining notes are on the crystal's structure and ground state.", "The gap in r²SCAN+rVV10 is typically 20 to 30% too narrow, by our tests."], "caution": "Some of these results are doubtful; see the notes after them.", "structure": {"cell": {"a": 4.104, "c": 20.663}, "sites": [["Cd", "3a", 0, 0, 0], ["Al", "3a", 0, 0, 0.4935], ["As", "3a", 0, 0, 0.1254], ["Se", "3a", 0, 0, 0.6105]], "relaxed_in": "r²SCAN+rVV10", "starting_structure": "a calculated one, made by putting other elements into a structure from the Materials Project or the Crystallography Open Database and relaxing it with the learned potential PET-OMat", "slab": {"atoms": 32, "thickness_A": 21.6, "surface_cell": {"a": 4.1, "b": 9.31, "gamma": 77.3}}}, "values": {"mean_surface_energy_J_per_m2": null, "ionisation_energy_eV": null, "electron_affinity_eV": null}, "ground_state": {"method": "r²SCAN+rVV10", "program": "dft", "energy_above_hull_meV_per_atom": 11, "magnetic_order": "none"}, "notes_on_the_results": {"notes": ["As cut, the slab has an electric field inside, from a polar cut or from charge that passes between its sides, and it wasn't relaxed. Another termination of this face needn't have one. Such a field tilts a slab's levels, and makes its energy depend on its thickness. So its figures are unreliable, and none is given as a value."], "on_the_method": {"known_error": "None applies, since it gives no value."}}, "run_times": {"this_property": ["The learned potential PET-OMat, first guess at the structure, which DFT may not use (4 atoms): 9 s on 4 vCPUs (Intel Xeon).", "The learned potential PET-OMat, screening and relaxations of candidate slabs, 4 runs (at most 128 atoms): from 46 s (1 face) to 1.9 min (12 faces) on 16 vCPUs, summing to 4.5 min.", "r²SCAN+rVV10 relaxation in a fixed cell, 2 runs (9 k-points, cell with vacuum): 2.2 min (28 atoms, 6 steps) and 3.5 min (40 atoms, 5 steps) on 4 vCPUs (Intel Xeon).", "r²SCAN+rVV10 relaxation in a fixed cell, 3 runs (cell with vacuum): from 19 s (16 atoms, 16 k-points, 6 steps) to 59 s (24 atoms, 45 k-points, 2 steps) on 16 vCPUs (AMD EPYC), summing to 2.3 min.", "r²SCAN+rVV10 single point, 12 runs: from 7 s (4 atoms, 105 k-points) to 2.3 min (40 atoms, 9 k-points, cell with vacuum) on 4 vCPUs, summing to 10 min.", "r²SCAN+rVV10 single point, 8 runs (cell with vacuum): from 20 s (24 atoms, 15 k-points) to 3.3 min (24 atoms, 112 k-points) on 16 vCPUs, summing to 12 min.", "r²SCAN+rVV10 single point with band energies, 2 runs (cell with vacuum): 91 s (40 atoms, 9 k-points, bands at 20 k-points) and 2.3 min (24 atoms, 112 k-points, bands at 32 k-points) on 16 vCPUs.", "r²SCAN+rVV10 single point with band energies, 2 runs (4 atoms, bands at 1 k-point): 7 s (108 k-points) and 7 s (64 k-points) on 4 vCPUs (Intel Xeon).", "HSE06 single point (4 atoms, 108 k-points): 8 s on 16 vCPUs (AMD EPYC).", "HSE06 single point, 2 runs (cell with vacuum): 3.7 min (28 atoms, 4 k-points) and 5.5 min (16 atoms, 15 k-points) on 16 vCPUs (AMD EPYC).", "Together these used 9.5 vCPU-hours.", "These runs were for 5 cuts of its faces together."]}}